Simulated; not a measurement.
{"formula": "Tl2AgBiCl6", "space_group": "P2_1/c", "property": "electric field gradients and quadrupole couplings", "method": {"name": "r²SCAN+rVV10", "program": "dft", "known_error": "In our tests on 74 crystals, 83 quadrupole couplings of various elements lay typically 10% from the measured ones, and within 25% four times in five, though small ones can be far off."}, "notes": ["The gradients are for atoms at rest. Vzz is the tensor's principal value of largest size. A coupling is the size of eQVzz/h, for the isotope's tabulated quadrupole moment Q (Stone, IAEA, INDC(NDS)-0833, 2021, and for Bi arXiv:2503.19488). A site's number counts its element's sites in the structure's order. The gradients are calculated with harder PAW data than usual, which can change the gradients at elements other than Bi by about a tenth.", "Spin–orbit coupling is left out, which can move the gradients at and beside Tl and Bi. In our tests it moved some heavy elements' by next to nothing, and Bi's in Bi₂Se₃ by over half.", "The remaining notes are on the crystal's structure and ground state.", "r²SCAN+rVV10 puts Cu's and Ag's filled d levels too high, so such a compound's gap is typically 1 to 2 eV too narrow, and can close.", "With spin–orbit coupling a gap in r²SCAN+rVV10 is usually too narrow, so it needn't be nearer the real one than the gap without."], "caution": "Some of these results are doubtful; see the notes after them.", "structure": {"cell": {"a": 7.018, "b": 7.658, "c": 12.489, "beta": 123.05}, "sites": [["Tl", "4e", 0.2174, 0.0829, 0.7502], ["Ag", "2a", 0, 0, 0], ["Bi", "2d", 0.5, 0, 0.5], ["Cl", "4e", 0.137, 0.1893, 0.4566], ["Cl", "4e", 0.2766, 0.693, 0.4593], ["Cl", "4e", 0.3403, 0.0138, 0.2477]], "relaxed_in": "r²SCAN+rVV10", "starting_structure": "a calculated one from the Alexandria database"}, "values": {"sites": {"Tl": {"Vzz_1e21_V_per_m2": -3.08, "asymmetry": 0.39}, "Ag": {"Vzz_1e21_V_per_m2": 1.42, "asymmetry": 0.81}, "Bi": {"Vzz_1e21_V_per_m2": 1.12, "asymmetry": 0.87, "Vzz_axis": "at 24° to its shortest bond (to Cl)", "isotope": "209Bi", "quadrupole_coupling_size_MHz": 11.4, "highest_NQR_line_MHz": 1.78}, "Cl1": {"Vzz_1e21_V_per_m2": 9.59, "asymmetry": 0.08, "isotope": "35Cl", "quadrupole_coupling_size_MHz": 18.9, "highest_NQR_line_MHz": 9.48}, "Cl2": {"Vzz_1e21_V_per_m2": 10.5, "asymmetry": 0.01, "isotope": "35Cl", "quadrupole_coupling_size_MHz": 20.8, "highest_NQR_line_MHz": 10.4}, "Cl3": {"Vzz_1e21_V_per_m2": 9.99, "asymmetry": 0.31, "isotope": "35Cl", "quadrupole_coupling_size_MHz": 19.7, "highest_NQR_line_MHz": 10.0}}}, "ground_state": {"method": "r²SCAN+rVV10", "program": "dft", "energy_above_hull_meV_per_atom": 16, "magnetic_order": "none"}, "notes_on_the_results": {"notes": ["By Löwdin's projections, Bi's p orbital along the axis of Vzz holds 0.61 electrons, and the two across it 0.61 each on average. These counts move charge from anions to cations, so they compare only between sites with like neighbours, and to about 0.03 electron. In our tests an imbalance of under 0.2 electron followed the gradient poorly.", "Where the asymmetry is near 1, Vzz's sign and axis say little."]}, "run_times": {"this_property": ["r²SCAN+rVV10 single point with electric field gradients (20 atoms, 72 k-points, 800 eV cutoff): 88 s on 16 vCPUs (Intel Xeon).", "r²SCAN+rVV10 single point (20 atoms, 72 k-points): 44 s on 16 vCPUs (Intel Xeon).", "Together these used 35 vCPU-minutes."]}}